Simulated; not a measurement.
{"series": "Cl atoms in place of O in amorphous In–Ga–Zn oxides in which Zn is 1/2 of the cations", "what_changes": "how much of the rest is Ga, in place of In, and the rate of cooling where the members' names differ in it", "about": "These values are gathered from the members' own records, and the series may have further members that aren't given here. A pair of members is compared in the methods that have both. The methods disagree on it if two put it in opposite orders, each by more than any stated margin, and it's otherwise too close to tell if one is within that margin. Signs are counted likewise. A percentage is null where the mean size is within the margin. Agreement between methods doesn't show that they're right.", "quantities": [{"quantity": "the mean over sites of the barrier of the lowest hop found at charge +1 (Cl moves to another place), in eV", "methods_and_checks": ["Plane-wave PAW DFT in our DFT code, in periodic amorphous cells of about 72 metal atoms that a learned potential quenched and r²SCAN relaxed. r²SCAN found the structures, and the hybrids are single points there. DD-PBE0 has 1/ε∞ of exact exchange, and HISS is a double range-separated hybrid. Each site is an O that was chosen at random, apart from its cell's others. \"HSE06, relaxed\" is no single point, but has each structure converged again in HSE06. At each charge DFT relaxed starting structures about the site. Where a first round of those gave a form of the wanted sort, with an even number of electrons, a learned potential proposed more. The lowest form of that sort was taken, which needn't be the lowest in the cell. Where hops were searched, it then settled, step by step, into any lower minimum that it reaches with its charge kept, either over less than 0.2 eV or, if that minimum is no hop away, by a way no higher than its lowest hop. The film wasn't annealed about it. At +1 it's the ion Cl⁻ at the chosen O's site, or within 2.5 Å of it. At −1, r²SCAN searched for a form that traps two further electrons on metals, of which one lies within 4.2 Å of that site or of the ion. Where there is none, or the level (+1/−1) lies over the conduction edge, it's a shallow donor as far as this search shows, and any such trap is at most metastable. Its starts had the ion at or beside its site, so that form and level are for an ion that has had no time to diffuse away. Parting into a neutral vacancy and a distant ion is often lower, and is estimated apart, where both were calculated. That adds the vacancy's formation energy to that of the added ion that is its cell's lowest in r²SCAN, with no interaction or barrier. Charge 0 wasn't searched, since all three traps of one electron that we tested gave it to the band in a larger cell. A hop moves the defect by over 1.5 Å, or changes which anions are bonded to each other. It keeps its charge all the way, and in r²SCAN has a barrier back of at least 0.15 eV. Ways on which the charge leaves for a band weren't aimed at, and don't count. A move of under 2.5 Å counts only if the ion both loses a metal and gains one. Changing places with an O was hardly searched. A hop may only cross the void that it's in, and leaving that can take several times as much, so the lowest doesn't show how mobile it is. Its hops were aimed at places between the film's atoms. Most leave its own site vacant, though an O may move in. Those by way of a second vacancy, which may be far lower, weren't searched. A hop's barrier is r²SCAN's highest saddle over the start, with no zero-point energy or correction for images. Where it has several, those within 0.1 eV of that one were tested too, and some lower ones, as where its prefactor is large. Its rate adds the waiting time over any of them that lengthens the wait by a quarter or more in some method. An untested one may still be the slowest. A rate is along that one way, and counts no time in any minimum but the start. A hop's end may fall further. A single hop may be undone, so these aren't the activation energies of diffusion. A hop is a site's lowest of its sort in r²SCAN, even where the defect would sooner ionise. A site has no value where none of that sort was converged, and may have none where its search suggests a lower one, so those that have one needn't be typical. Nor has it one in a method in which the hop is shallow, with a filled level at its start or a counted saddle over the conduction edge or within 0.3 eV of it. Of a site's hops that end with the same sort of bonds among anions, only the lowest counts, and none does where a lower way was left unjoined. Two sites that lead to one form and hop count once. The methods share their sites, so they can agree on a difference that is only the sites' scatter. At 14 sites of seven such defects in two compositions, r²SCAN's search was repeated with about twice the starts and paths. Two, of F and Cl in an O's place, found lower starts and hadn't ended. Of the others' 14 lowest barriers, eight stayed within 0.05 eV, and six fell, by 3 to 23%, so a lower hop is often missed. Converged again in cells four times as large, in r²SCAN at the lower cutoff, 13 barriers moved by 0.06 eV (root mean square; 4% of their mean), and one of them by about 20%. Another, which moves 26 atoms, didn't converge there. At the same structures, 94 r²SCAN barriers, none of them O₂'s, differed in VASP by 0.05 eV (root mean square; 4% of their mean), and the oxide ion's by 9%. Against the RPA at the same structures, 131 barriers of F, Cl, N₂ and the oxide ion differed by 8% in r²SCAN, 4% in HSE06, 5% in DD-PBE0 and 14% in HISS (root mean squares, over their mean of 1.3 eV). These defects' prefactors weren't tested, and nor was the harmonic approximation. We know of no measured barrier or rate that is surely this defect's, so these values are unchecked."], "members": [{"member": "In:Ga:Zn = 1:0:1, cooled at 10 K/ps", "note": "Over 6 of 7 sites, with a standard error of about 0.21.", "r²SCAN": 2.07, "HSE06": 2.09, "DD-PBE0": 2.1, "HISS": 2.21, "HSE06, relaxed": 2.1}, {"member": "In:Ga:Zn = 5:1:6, cooled at 10 K/ps", "note": "Over 4 of 7 sites, with a standard error of about 0.26. Those that have it needn't be typical.", "r²SCAN": 1.31, "HSE06": 1.32, "DD-PBE0": 1.32, "HISS": 1.37, "HSE06, relaxed": 1.31}, {"member": "In:Ga:Zn = 1:1:2, cooled at 30 K/ps", "note": "Over 7 of 8 sites, with a standard error of about 0.26.", "r²SCAN": 2.2, "HSE06": 2.24, "DD-PBE0": 2.25, "HISS": 2.33, "HSE06, relaxed": 2.23}, {"member": "In:Ga:Zn = 0:1:1, cooled at 10 K/ps", "note": "Over 8 of 8 sites, with a standard error of about 0.20.", "r²SCAN": 1.54, "HSE06": 1.58, "DD-PBE0": 1.62, "HISS": 1.72, "HSE06, relaxed": 1.58}], "agreement": {"margin": 0.37, "all methods": {"on_each_member's_sign": {"agree": 4, "disagree": 0}, "on_each_pair's_order": {"agree": 4, "disagree": 0, "too_close_to_tell": 2}}, "HSE06 against r²SCAN": {"on_each_member's_sign": {"agree": 4, "disagree": 0}, "on_each_pair's_order": {"agree": 4, "disagree": 0, "too_close_to_tell": 2}, "mean_difference": 0.0275, "mean_absolute_difference_as_percent_of_the_mean_size": 1.5, "mean_absolute_difference_in_changes_between_members_as_percent_of_their_mean_size": 3.4}, "DD-PBE0 against r²SCAN": {"on_each_member's_sign": {"agree": 4, "disagree": 0}, "on_each_pair's_order": {"agree": 4, "disagree": 0, "too_close_to_tell": 2}, "mean_difference": 0.0425, "mean_absolute_difference_as_percent_of_the_mean_size": 2.4, "mean_absolute_difference_in_changes_between_members_as_percent_of_their_mean_size": 7.2}, "HISS against r²SCAN": {"on_each_member's_sign": {"agree": 4, "disagree": 0}, "on_each_pair's_order": {"agree": 4, "disagree": 0, "too_close_to_tell": 2}, "mean_difference": 0.128, "mean_absolute_difference_as_percent_of_the_mean_size": 7.2, "mean_absolute_difference_in_changes_between_members_as_percent_of_their_mean_size": 11.6}, "HSE06, relaxed against r²SCAN": {"on_each_member's_sign": {"agree": 4, "disagree": 0}, "on_each_pair's_order": {"agree": 4, "disagree": 0, "too_close_to_tell": 2}, "mean_difference": 0.025, "mean_absolute_difference_as_percent_of_the_mean_size": 1.4, "mean_absolute_difference_in_changes_between_members_as_percent_of_their_mean_size": 3.8}}}, {"quantity": "the mean over sites of log10 of the rate per second of the lowest hop found at charge +1 (Cl moves to another place), at 400 °C", "methods_and_checks": ["Plane-wave PAW DFT in our DFT code, in periodic amorphous cells of about 72 metal atoms that a learned potential quenched and r²SCAN relaxed. r²SCAN found the structures, and the hybrids are single points there. DD-PBE0 has 1/ε∞ of exact exchange, and HISS is a double range-separated hybrid. Each site is an O that was chosen at random, apart from its cell's others. \"HSE06, relaxed\" is no single point, but has each structure converged again in HSE06. At each charge DFT relaxed starting structures about the site. Where a first round of those gave a form of the wanted sort, with an even number of electrons, a learned potential proposed more. The lowest form of that sort was taken, which needn't be the lowest in the cell. Where hops were searched, it then settled, step by step, into any lower minimum that it reaches with its charge kept, either over less than 0.2 eV or, if that minimum is no hop away, by a way no higher than its lowest hop. The film wasn't annealed about it. At +1 it's the ion Cl⁻ at the chosen O's site, or within 2.5 Å of it. At −1, r²SCAN searched for a form that traps two further electrons on metals, of which one lies within 4.2 Å of that site or of the ion. Where there is none, or the level (+1/−1) lies over the conduction edge, it's a shallow donor as far as this search shows, and any such trap is at most metastable. Its starts had the ion at or beside its site, so that form and level are for an ion that has had no time to diffuse away. Parting into a neutral vacancy and a distant ion is often lower, and is estimated apart, where both were calculated. That adds the vacancy's formation energy to that of the added ion that is its cell's lowest in r²SCAN, with no interaction or barrier. Charge 0 wasn't searched, since all three traps of one electron that we tested gave it to the band in a larger cell. A hop moves the defect by over 1.5 Å, or changes which anions are bonded to each other. It keeps its charge all the way, and in r²SCAN has a barrier back of at least 0.15 eV. Ways on which the charge leaves for a band weren't aimed at, and don't count. A move of under 2.5 Å counts only if the ion both loses a metal and gains one. Changing places with an O was hardly searched. A hop may only cross the void that it's in, and leaving that can take several times as much, so the lowest doesn't show how mobile it is. Its hops were aimed at places between the film's atoms. Most leave its own site vacant, though an O may move in. Those by way of a second vacancy, which may be far lower, weren't searched. A hop's barrier is r²SCAN's highest saddle over the start, with no zero-point energy or correction for images. Where it has several, those within 0.1 eV of that one were tested too, and some lower ones, as where its prefactor is large. Its rate adds the waiting time over any of them that lengthens the wait by a quarter or more in some method. An untested one may still be the slowest. A rate is along that one way, and counts no time in any minimum but the start. A hop's end may fall further. A single hop may be undone, so these aren't the activation energies of diffusion. A hop is a site's lowest of its sort in r²SCAN, even where the defect would sooner ionise. A site has no value where none of that sort was converged, and may have none where its search suggests a lower one, so those that have one needn't be typical. Nor has it one in a method in which the hop is shallow, with a filled level at its start or a counted saddle over the conduction edge or within 0.3 eV of it. Of a site's hops that end with the same sort of bonds among anions, only the lowest counts, and none does where a lower way was left unjoined. Rates are from harmonic transition-state theory with quantum modes and no thermal expansion, times Skodje and Truhlar's tunnelling factor for a parabolic barrier. A prefactor is one saddle's rate divided by exp(−barrier/kT), so it includes the zero-point energy, which the barrier leaves out. Every method's rate has r²SCAN's prefactor, in which any other mode within 15 cm⁻¹ of zero counts as 15. Two sites that lead to one form and hop count once. The methods share their sites, so they can agree on a difference that is only the sites' scatter. At 14 sites of seven such defects in two compositions, r²SCAN's search was repeated with about twice the starts and paths. Two, of F and Cl in an O's place, found lower starts and hadn't ended. Of the others' 14 lowest barriers, eight stayed within 0.05 eV, and six fell, by 3 to 23%, so a lower hop is often missed. Converged again in cells four times as large, in r²SCAN at the lower cutoff, 13 barriers moved by 0.06 eV (root mean square; 4% of their mean), and one of them by about 20%. Another, which moves 26 atoms, didn't converge there. At the same structures, 94 r²SCAN barriers, none of them O₂'s, differed in VASP by 0.05 eV (root mean square; 4% of their mean), and the oxide ion's by 9%. Against the RPA at the same structures, 131 barriers of F, Cl, N₂ and the oxide ion differed by 8% in r²SCAN, 4% in HSE06, 5% in DD-PBE0 and 14% in HISS (root mean squares, over their mean of 1.3 eV). These defects' prefactors weren't tested, and nor was the harmonic approximation. We know of no measured barrier or rate that is surely this defect's, so these values are unchecked."], "members": [{"member": "In:Ga:Zn = 1:0:1, cooled at 10 K/ps", "note": "Over 6 of 7 sites, with a standard error of about 1.45.", "r²SCAN": -2.3, "HSE06": -2.5, "DD-PBE0": -2.6, "HISS": -3.4, "HSE06, relaxed": -2.6}, {"member": "In:Ga:Zn = 1:1:2, cooled at 30 K/ps", "note": "Over 7 of 8 sites, with a standard error of about 1.71.", "r²SCAN": -3.6, "HSE06": -3.9, "DD-PBE0": -3.9, "HISS": -4.5, "HSE06, relaxed": -3.8}, {"member": "In:Ga:Zn = 0:1:1, cooled at 10 K/ps", "note": "Over 8 of 8 sites, with a standard error of about 1.53.", "r²SCAN": 1.7, "HSE06": 1.4, "DD-PBE0": 1.2, "HISS": 0.4, "HSE06, relaxed": 1.5}], "agreement": {"margin": 2.42, "all methods": {"on_each_member's_sign": {"agree": 1, "disagree": 0, "too_close_to_tell": 2}, "on_each_pair's_order": {"agree": 2, "disagree": 0, "too_close_to_tell": 1}}, "HSE06 against r²SCAN": {"on_each_member's_sign": {"agree": 1, "disagree": 0, "too_close_to_tell": 2}, "on_each_pair's_order": {"agree": 2, "disagree": 0, "too_close_to_tell": 1}, "mean_difference": -0.267, "mean_absolute_difference_as_percent_of_the_mean_size": 10.5, "mean_absolute_difference_in_changes_between_members_as_percent_of_their_mean_size": 1.9}, "DD-PBE0 against r²SCAN": {"on_each_member's_sign": {"agree": 1, "disagree": 0, "too_close_to_tell": 2}, "on_each_pair's_order": {"agree": 2, "disagree": 0, "too_close_to_tell": 1}, "mean_difference": -0.367, "mean_absolute_difference_as_percent_of_the_mean_size": 14.5, "mean_absolute_difference_in_changes_between_members_as_percent_of_their_mean_size": 3.8}, "HISS against r²SCAN": {"on_each_member's_sign": {"agree": 1, "disagree": 0, "too_close_to_tell": 2}, "on_each_pair's_order": {"agree": 2, "disagree": 0, "too_close_to_tell": 1}, "mean_difference": -1.1, "mean_absolute_difference_as_percent_of_the_mean_size": 43.4, "mean_absolute_difference_in_changes_between_members_as_percent_of_their_mean_size": 7.5}, "HSE06, relaxed against r²SCAN": {"on_each_member's_sign": {"agree": 1, "disagree": 0, "too_close_to_tell": 2}, "on_each_pair's_order": {"agree": 2, "disagree": 0, "too_close_to_tell": 1}, "mean_difference": -0.233, "mean_absolute_difference_as_percent_of_the_mean_size": 9.2, "mean_absolute_difference_in_changes_between_members_as_percent_of_their_mean_size": 1.9}}}, {"quantity": "the mean over sites of the level (+1/−1) from the conduction edge, in eV", "methods_and_checks": ["Plane-wave PAW DFT in our DFT code, in periodic amorphous cells of about 72 metal atoms that a learned potential quenched and r²SCAN relaxed. r²SCAN found the structures, and the hybrids are single points there. DD-PBE0 has 1/ε∞ of exact exchange, and HISS is a double range-separated hybrid. Each site is an O that was chosen at random, apart from its cell's others. \"HSE06, relaxed\" is no single point, but has each structure converged again in HSE06. At each charge DFT relaxed starting structures about the site. Where a first round of those gave a form of the wanted sort, with an even number of electrons, a learned potential proposed more. The lowest form of that sort was taken, which needn't be the lowest in the cell. Where hops were searched, it then settled, step by step, into any lower minimum that it reaches with its charge kept, either over less than 0.2 eV or, if that minimum is no hop away, by a way no higher than its lowest hop. The film wasn't annealed about it. At +1 it's the ion Cl⁻ at the chosen O's site, or within 2.5 Å of it. At −1, r²SCAN searched for a form that traps two further electrons on metals, of which one lies within 4.2 Å of that site or of the ion. Where there is none, or the level (+1/−1) lies over the conduction edge, it's a shallow donor as far as this search shows, and any such trap is at most metastable. Its starts had the ion at or beside its site, so that form and level are for an ion that has had no time to diffuse away. Parting into a neutral vacancy and a distant ion is often lower, and is estimated apart, where both were calculated. That adds the vacancy's formation energy to that of the added ion that is its cell's lowest in r²SCAN, with no interaction or barrier. Charge 0 wasn't searched, since all three traps of one electron that we tested gave it to the band in a larger cell. A formation energy has the Fermi level at the same method's conduction edge, counts Cl from ½Cl₂ and O from ½O₂ at rest, and has Kumagai and Oba's correction for a charge's images. A level (q/q′) is the Fermi level at which those charges' lowest forms tie. Unless they say otherwise, levels are counted from the same method's conduction edge in the perfect cell, with its atoms at rest, so a positive one is in the band. The valence edge is that cell's highest filled level, and a level under it means that the holes would rather be in the band. Two charges' forms may lie at different places, and what is calculated from both then includes the energy of that move. A site that has no such form, as one that traps nothing, has no value. Two sites that lead to one form count once. The methods share their sites, so they can agree on a difference that is only the sites' scatter. At 30 sites of ten such defects in three compositions, r²SCAN's search was repeated with up to twice the starts and other random shakes. Of their 55 forms, 51 kept their energy within 0.05 eV. The other four differed by 0.3 to 0.5 eV (20 to 35% of r²SCAN's mean gap), two each way, so a search can miss a lower form. The two that fell were among the five traps beside F or Cl, so the level (+1/−1) may well be too high, there by 0.15 eV. In cells four times as large, relaxed again in r²SCAN at the lower cutoff and with no new search, 55 formation energies moved by 0.13 eV, and 39 levels by 0.12 (root mean squares; both about 9% of that gap). Those of charged added O, of two holes and of two trapped electrons moved by up to 0.5. At the same structures, 16 r²SCAN levels differed in VASP by 0.04 eV, and 47 formation energies by 0.08 (root mean squares; 3 and 6% of that gap). At 15 sites this defect's formation energy at +1 was higher there, by 0.13 eV (9%) on average, for a reason that we haven't traced. From each method's conduction edge, 27 two-electron levels of added O, and of N, F or Cl in an O's place, lay on average 0.60 eV higher in r²SCAN than in the RPA with G₀W₀'s edge, and 0.42 higher in HSE06 (20 and 14% of G₀W₀'s gap). DD-PBE0's and HISS's differed from the RPA's by 2 and 4% of it (root mean squares). No energy or level of this defect in an amorphous film was compared with a measurement, so those and their trends with composition are unchecked. In crystals, the enthalpies of making ZnCl₂, GaCl₃ and InCl₃ from their metals' oxides and Cl₂, with O₂ given off, were compared with measured ones, at 298 K and with r²SCAN's harmonic modes. HSE06's were 0.06 eV off for each Cl (a root mean square; 25% of these small enthalpies), within our bar of 0.2 eV, r²SCAN's 28%, DD-PBE0's 24% and HISS's 9%. HSE06's changes between metals were off by 12% of the measured changes, within our bar of 50%. None has dispersion, which would lower these open crystals, so errors may cancel there. HSE06's gap of amorphous InGaZnO₄ is 21% under measured ones, and DD-PBE0's and HISS's are 8 to 9% over."], "members": [{"member": "In:Ga:Zn = 1:0:1, cooled at 10 K/ps", "note": "Over 5 of 7 sites, with a standard error of about 0.18. It leaves out the 1 at which r²SCAN found no trap. At 5 of the 5 the trap is shallow in r²SCAN, and a larger cell may not hold it. Hops were searched at 7 sites, which lets a form settle lower.", "r²SCAN": 1.37, "HSE06": 1.22, "DD-PBE0": 0.93, "HISS": 0.99, "HSE06, relaxed": 1.16}, {"member": "In:Ga:Zn = 5:1:6, cooled at 10 K/ps", "note": "Over 5 of 7 sites, with a standard error of about 0.13. It leaves out the 2 at which r²SCAN found no trap. At 4 of the 5 the trap is shallow in r²SCAN, and a larger cell may not hold it. Hops were searched at 7 sites, which lets a form settle lower.", "r²SCAN": 1.15, "HSE06": 0.99, "DD-PBE0": 0.67, "HISS": 0.72, "HSE06, relaxed": 0.95}, {"member": "In:Ga:Zn = 1:1:2, cooled at 30 K/ps", "note": "Over 8 of 8 sites, with a standard error of about 0.17. At 7 of the 8 the trap is shallow in r²SCAN, and a larger cell may not hold it. Hops were searched at 8 sites, which lets a form settle lower.", "r²SCAN": 1.01, "HSE06": 0.82, "DD-PBE0": 0.42, "HISS": 0.57, "HSE06, relaxed": 0.78}, {"member": "In:Ga:Zn = 0:1:1, cooled at 10 K/ps", "note": "Over 8 of 8 sites, with a standard error of about 0.07. At 2 of the 8 the trap is shallow in r²SCAN, and a larger cell may not hold it. Hops were searched at 8 sites, which lets a form settle lower.", "r²SCAN": 0.39, "HSE06": 0.12, "DD-PBE0": -0.39, "HISS": -0.21, "HSE06, relaxed": 0.1}], "agreement": {"margin": 0.25, "all methods": {"on_each_member's_sign": {"agree": 3, "disagree": 1}, "on_each_pair's_order": {"agree": 4, "disagree": 0, "too_close_to_tell": 2}}, "HSE06 against r²SCAN": {"on_each_member's_sign": {"agree": 3, "disagree": 0, "too_close_to_tell": 1}, "on_each_pair's_order": {"agree": 4, "disagree": 0, "too_close_to_tell": 2}, "mean_difference": -0.193, "mean_absolute_difference_as_percent_of_the_mean_size": 19.6, "mean_absolute_difference_in_changes_between_members_as_percent_of_their_mean_size": 12.7}, "DD-PBE0 against r²SCAN": {"on_each_member's_sign": {"agree": 3, "disagree": 1}, "on_each_pair's_order": {"agree": 4, "disagree": 0, "too_close_to_tell": 2}, "mean_difference": -0.573, "mean_absolute_difference_as_percent_of_the_mean_size": 58.4, "mean_absolute_difference_in_changes_between_members_as_percent_of_their_mean_size": 36.7}, "HISS against r²SCAN": {"on_each_member's_sign": {"agree": 3, "disagree": 0, "too_close_to_tell": 1}, "on_each_pair's_order": {"agree": 4, "disagree": 0, "too_close_to_tell": 2}, "mean_difference": -0.463, "mean_absolute_difference_as_percent_of_the_mean_size": 47.2, "mean_absolute_difference_in_changes_between_members_as_percent_of_their_mean_size": 21.8}, "HSE06, relaxed against r²SCAN": {"on_each_member's_sign": {"agree": 3, "disagree": 0, "too_close_to_tell": 1}, "on_each_pair's_order": {"agree": 4, "disagree": 0, "too_close_to_tell": 2}, "mean_difference": -0.233, "mean_absolute_difference_as_percent_of_the_mean_size": 23.7, "mean_absolute_difference_in_changes_between_members_as_percent_of_their_mean_size": 9.4}}}, {"quantity": "the mean over sites of the formation energy at charge +1, in eV", "methods_and_checks": ["Plane-wave PAW DFT in our DFT code, in periodic amorphous cells of about 72 metal atoms that a learned potential quenched and r²SCAN relaxed. r²SCAN found the structures, and the hybrids are single points there. DD-PBE0 has 1/ε∞ of exact exchange, and HISS is a double range-separated hybrid. Each site is an O that was chosen at random, apart from its cell's others. \"HSE06, relaxed\" is no single point, but has each structure converged again in HSE06. At each charge DFT relaxed starting structures about the site. Where a first round of those gave a form of the wanted sort, with an even number of electrons, a learned potential proposed more. The lowest form of that sort was taken, which needn't be the lowest in the cell. Where hops were searched, it then settled, step by step, into any lower minimum that it reaches with its charge kept, either over less than 0.2 eV or, if that minimum is no hop away, by a way no higher than its lowest hop. The film wasn't annealed about it. At +1 it's the ion Cl⁻ at the chosen O's site, or within 2.5 Å of it. At −1, r²SCAN searched for a form that traps two further electrons on metals, of which one lies within 4.2 Å of that site or of the ion. Where there is none, or the level (+1/−1) lies over the conduction edge, it's a shallow donor as far as this search shows, and any such trap is at most metastable. Its starts had the ion at or beside its site, so that form and level are for an ion that has had no time to diffuse away. Parting into a neutral vacancy and a distant ion is often lower, and is estimated apart, where both were calculated. That adds the vacancy's formation energy to that of the added ion that is its cell's lowest in r²SCAN, with no interaction or barrier. Charge 0 wasn't searched, since all three traps of one electron that we tested gave it to the band in a larger cell. A formation energy has the Fermi level at the same method's conduction edge, counts Cl from ½Cl₂ and O from ½O₂ at rest, and has Kumagai and Oba's correction for a charge's images. A level (q/q′) is the Fermi level at which those charges' lowest forms tie. Unless they say otherwise, levels are counted from the same method's conduction edge in the perfect cell, with its atoms at rest, so a positive one is in the band. The valence edge is that cell's highest filled level, and a level under it means that the holes would rather be in the band. Two charges' forms may lie at different places, and what is calculated from both then includes the energy of that move. A site that has no such form, as one that traps nothing, has no value. Two sites that lead to one form count once. The methods share their sites, so they can agree on a difference that is only the sites' scatter. At 30 sites of ten such defects in three compositions, r²SCAN's search was repeated with up to twice the starts and other random shakes. Of their 55 forms, 51 kept their energy within 0.05 eV. The other four differed by 0.3 to 0.5 eV (20 to 35% of r²SCAN's mean gap), two each way, so a search can miss a lower form. The two that fell were among the five traps beside F or Cl, so the level (+1/−1) may well be too high, there by 0.15 eV. In cells four times as large, relaxed again in r²SCAN at the lower cutoff and with no new search, 55 formation energies moved by 0.13 eV, and 39 levels by 0.12 (root mean squares; both about 9% of that gap). Those of charged added O, of two holes and of two trapped electrons moved by up to 0.5. At the same structures, 16 r²SCAN levels differed in VASP by 0.04 eV, and 47 formation energies by 0.08 (root mean squares; 3 and 6% of that gap). At 15 sites this defect's formation energy at +1 was higher there, by 0.13 eV (9%) on average, for a reason that we haven't traced. From each method's conduction edge, 27 two-electron levels of added O, and of N, F or Cl in an O's place, lay on average 0.60 eV higher in r²SCAN than in the RPA with G₀W₀'s edge, and 0.42 higher in HSE06 (20 and 14% of G₀W₀'s gap). DD-PBE0's and HISS's differed from the RPA's by 2 and 4% of it (root mean squares). No energy or level of this defect in an amorphous film was compared with a measurement, so those and their trends with composition are unchecked. In crystals, the enthalpies of making ZnCl₂, GaCl₃ and InCl₃ from their metals' oxides and Cl₂, with O₂ given off, were compared with measured ones, at 298 K and with r²SCAN's harmonic modes. HSE06's were 0.06 eV off for each Cl (a root mean square; 25% of these small enthalpies), within our bar of 0.2 eV, r²SCAN's 28%, DD-PBE0's 24% and HISS's 9%. HSE06's changes between metals were off by 12% of the measured changes, within our bar of 50%. None has dispersion, which would lower these open crystals, so errors may cancel there. HSE06's gap of amorphous InGaZnO₄ is 21% under measured ones, and DD-PBE0's and HISS's are 8 to 9% over."], "members": [{"member": "In:Ga:Zn = 1:0:1, cooled at 10 K/ps", "note": "Over 7 of 7 sites, with a standard error of about 0.14. At 1 of the 7 sites r²SCAN found no trap for further electrons at the defect. Hops were searched at 7 sites, which lets a form settle lower.", "r²SCAN": 0.89, "HSE06": 1.09, "DD-PBE0": 1.38, "HISS": 1.44, "HSE06, relaxed": 1.13}, {"member": "In:Ga:Zn = 5:1:6, cooled at 10 K/ps", "note": "Over 7 of 7 sites, with a standard error of about 0.15. At 2 of the 7 sites r²SCAN found no trap for further electrons at the defect. Hops were searched at 7 sites, which lets a form settle lower.", "r²SCAN": 0.85, "HSE06": 1.16, "DD-PBE0": 1.48, "HISS": 1.59, "HSE06, relaxed": 1.2}, {"member": "In:Ga:Zn = 1:1:2, cooled at 30 K/ps", "note": "Over 8 of 8 sites, with a standard error of about 0.15. Hops were searched at 8 sites, which lets a form settle lower.", "r²SCAN": 1.03, "HSE06": 1.4, "DD-PBE0": 1.81, "HISS": 1.89, "HSE06, relaxed": 1.43}, {"member": "In:Ga:Zn = 0:1:1, cooled at 10 K/ps", "note": "Over 8 of 8 sites, with a standard error of about 0.12. Hops were searched at 8 sites, which lets a form settle lower.", "r²SCAN": 1.87, "HSE06": 2.33, "DD-PBE0": 2.84, "HISS": 2.82, "HSE06, relaxed": 2.34}], "agreement": {"margin": 0.22, "all methods": {"on_each_member's_sign": {"agree": 4, "disagree": 0}, "on_each_pair's_order": {"agree": 3, "disagree": 0, "too_close_to_tell": 3}}, "HSE06 against r²SCAN": {"on_each_member's_sign": {"agree": 4, "disagree": 0}, "on_each_pair's_order": {"agree": 3, "disagree": 0, "too_close_to_tell": 3}, "mean_difference": 0.335, "mean_absolute_difference_as_percent_of_the_mean_size": 28.9, "mean_absolute_difference_in_changes_between_members_as_percent_of_their_mean_size": 26.2}, "DD-PBE0 against r²SCAN": {"on_each_member's_sign": {"agree": 4, "disagree": 0}, "on_each_pair's_order": {"agree": 3, "disagree": 0, "too_close_to_tell": 3}, "mean_difference": 0.717, "mean_absolute_difference_as_percent_of_the_mean_size": 61.9, "mean_absolute_difference_in_changes_between_members_as_percent_of_their_mean_size": 49.7}, "HISS against r²SCAN": {"on_each_member's_sign": {"agree": 4, "disagree": 0}, "on_each_pair's_order": {"agree": 3, "disagree": 0, "too_close_to_tell": 3}, "mean_difference": 0.775, "mean_absolute_difference_as_percent_of_the_mean_size": 66.8, "mean_absolute_difference_in_changes_between_members_as_percent_of_their_mean_size": 41.2}, "HSE06, relaxed against r²SCAN": {"on_each_member's_sign": {"agree": 4, "disagree": 0}, "on_each_pair's_order": {"agree": 3, "disagree": 0, "too_close_to_tell": 3}, "mean_difference": 0.365, "mean_absolute_difference_as_percent_of_the_mean_size": 31.5, "mean_absolute_difference_in_changes_between_members_as_percent_of_their_mean_size": 23.1}}}, {"quantity": "the mean over sites of the formation energy at charge −1, in eV", "methods_and_checks": ["Plane-wave PAW DFT in our DFT code, in periodic amorphous cells of about 72 metal atoms that a learned potential quenched and r²SCAN relaxed. r²SCAN found the structures, and the hybrids are single points there. DD-PBE0 has 1/ε∞ of exact exchange, and HISS is a double range-separated hybrid. Each site is an O that was chosen at random, apart from its cell's others. \"HSE06, relaxed\" is no single point, but has each structure converged again in HSE06. At each charge DFT relaxed starting structures about the site. Where a first round of those gave a form of the wanted sort, with an even number of electrons, a learned potential proposed more. The lowest form of that sort was taken, which needn't be the lowest in the cell. Where hops were searched, it then settled, step by step, into any lower minimum that it reaches with its charge kept, either over less than 0.2 eV or, if that minimum is no hop away, by a way no higher than its lowest hop. The film wasn't annealed about it. At +1 it's the ion Cl⁻ at the chosen O's site, or within 2.5 Å of it. At −1, r²SCAN searched for a form that traps two further electrons on metals, of which one lies within 4.2 Å of that site or of the ion. Where there is none, or the level (+1/−1) lies over the conduction edge, it's a shallow donor as far as this search shows, and any such trap is at most metastable. Its starts had the ion at or beside its site, so that form and level are for an ion that has had no time to diffuse away. Parting into a neutral vacancy and a distant ion is often lower, and is estimated apart, where both were calculated. That adds the vacancy's formation energy to that of the added ion that is its cell's lowest in r²SCAN, with no interaction or barrier. Charge 0 wasn't searched, since all three traps of one electron that we tested gave it to the band in a larger cell. A formation energy has the Fermi level at the same method's conduction edge, counts Cl from ½Cl₂ and O from ½O₂ at rest, and has Kumagai and Oba's correction for a charge's images. A level (q/q′) is the Fermi level at which those charges' lowest forms tie. Unless they say otherwise, levels are counted from the same method's conduction edge in the perfect cell, with its atoms at rest, so a positive one is in the band. The valence edge is that cell's highest filled level, and a level under it means that the holes would rather be in the band. Two charges' forms may lie at different places, and what is calculated from both then includes the energy of that move. A site that has no such form, as one that traps nothing, has no value. Two sites that lead to one form count once. The methods share their sites, so they can agree on a difference that is only the sites' scatter. At 30 sites of ten such defects in three compositions, r²SCAN's search was repeated with up to twice the starts and other random shakes. Of their 55 forms, 51 kept their energy within 0.05 eV. The other four differed by 0.3 to 0.5 eV (20 to 35% of r²SCAN's mean gap), two each way, so a search can miss a lower form. The two that fell were among the five traps beside F or Cl, so the level (+1/−1) may well be too high, there by 0.15 eV. In cells four times as large, relaxed again in r²SCAN at the lower cutoff and with no new search, 55 formation energies moved by 0.13 eV, and 39 levels by 0.12 (root mean squares; both about 9% of that gap). Those of charged added O, of two holes and of two trapped electrons moved by up to 0.5. At the same structures, 16 r²SCAN levels differed in VASP by 0.04 eV, and 47 formation energies by 0.08 (root mean squares; 3 and 6% of that gap). At 15 sites this defect's formation energy at +1 was higher there, by 0.13 eV (9%) on average, for a reason that we haven't traced. From each method's conduction edge, 27 two-electron levels of added O, and of N, F or Cl in an O's place, lay on average 0.60 eV higher in r²SCAN than in the RPA with G₀W₀'s edge, and 0.42 higher in HSE06 (20 and 14% of G₀W₀'s gap). DD-PBE0's and HISS's differed from the RPA's by 2 and 4% of it (root mean squares). No energy or level of this defect in an amorphous film was compared with a measurement, so those and their trends with composition are unchecked. In crystals, the enthalpies of making ZnCl₂, GaCl₃ and InCl₃ from their metals' oxides and Cl₂, with O₂ given off, were compared with measured ones, at 298 K and with r²SCAN's harmonic modes. HSE06's were 0.06 eV off for each Cl (a root mean square; 25% of these small enthalpies), within our bar of 0.2 eV, r²SCAN's 28%, DD-PBE0's 24% and HISS's 9%. HSE06's changes between metals were off by 12% of the measured changes, within our bar of 50%. None has dispersion, which would lower these open crystals, so errors may cancel there. HSE06's gap of amorphous InGaZnO₄ is 21% under measured ones, and DD-PBE0's and HISS's are 8 to 9% over."], "members": [{"member": "In:Ga:Zn = 1:0:1, cooled at 10 K/ps", "note": "Over 5 of 7 sites, with a standard error of about 0.38. Those that have it needn't be typical. At 1 of the 7 sites r²SCAN found no trap for further electrons at the defect. At 5 of the 5 the trap is shallow in r²SCAN, and a larger cell may not hold it. Hops were searched at 7 sites, which lets a form settle lower.", "r²SCAN": 3.64, "HSE06": 3.53, "DD-PBE0": 3.24, "HISS": 3.4, "HSE06, relaxed": 3.45}, {"member": "In:Ga:Zn = 5:1:6, cooled at 10 K/ps", "note": "Over 5 of 7 sites, with a standard error of about 0.19. Those that have it needn't be typical. At 2 of the 7 sites r²SCAN found no trap for further electrons at the defect. At 4 of the 5 the trap is shallow in r²SCAN, and a larger cell may not hold it. Hops were searched at 7 sites, which lets a form settle lower.", "r²SCAN": 3.2, "HSE06": 3.19, "DD-PBE0": 2.87, "HISS": 3.11, "HSE06, relaxed": 3.14}, {"member": "In:Ga:Zn = 1:1:2, cooled at 30 K/ps", "note": "Over 8 of 8 sites, with a standard error of about 0.44. At 7 of the 8 the trap is shallow in r²SCAN, and a larger cell may not hold it. Hops were searched at 8 sites, which lets a form settle lower.", "r²SCAN": 3.05, "HSE06": 3.03, "DD-PBE0": 2.65, "HISS": 3.02, "HSE06, relaxed": 2.99}, {"member": "In:Ga:Zn = 0:1:1, cooled at 10 K/ps", "note": "Over 8 of 8 sites, with a standard error of about 0.15. At 2 of the 8 the trap is shallow in r²SCAN, and a larger cell may not hold it. Hops were searched at 8 sites, which lets a form settle lower.", "r²SCAN": 2.65, "HSE06": 2.57, "DD-PBE0": 2.07, "HISS": 2.41, "HSE06, relaxed": 2.54}], "agreement": {"margin": 0.62, "all methods": {"on_each_member's_sign": {"agree": 4, "disagree": 0}, "on_each_pair's_order": {"agree": 1, "disagree": 0, "too_close_to_tell": 5}}, "HSE06 against r²SCAN": {"on_each_member's_sign": {"agree": 4, "disagree": 0}, "on_each_pair's_order": {"agree": 1, "disagree": 0, "too_close_to_tell": 5}, "mean_difference": -0.055, "mean_absolute_difference_as_percent_of_the_mean_size": 1.8, "mean_absolute_difference_in_changes_between_members_as_percent_of_their_mean_size": null}, "DD-PBE0 against r²SCAN": {"on_each_member's_sign": {"agree": 4, "disagree": 0}, "on_each_pair's_order": {"agree": 1, "disagree": 0, "too_close_to_tell": 5}, "mean_difference": -0.427, "mean_absolute_difference_as_percent_of_the_mean_size": 13.6, "mean_absolute_difference_in_changes_between_members_as_percent_of_their_mean_size": null}, "HISS against r²SCAN": {"on_each_member's_sign": {"agree": 4, "disagree": 0}, "on_each_pair's_order": {"agree": 1, "disagree": 0, "too_close_to_tell": 5}, "mean_difference": -0.15, "mean_absolute_difference_as_percent_of_the_mean_size": 4.8, "mean_absolute_difference_in_changes_between_members_as_percent_of_their_mean_size": null}, "HSE06, relaxed against r²SCAN": {"on_each_member's_sign": {"agree": 4, "disagree": 0}, "on_each_pair's_order": {"agree": 1, "disagree": 0, "too_close_to_tell": 5}, "mean_difference": -0.105, "mean_absolute_difference_as_percent_of_the_mean_size": 3.3, "mean_absolute_difference_in_changes_between_members_as_percent_of_their_mean_size": null}}}, {"quantity": "the mean over sites of the Fermi level at which the ion at charge +1 would take two electrons and part into a neutral vacancy and a distant ion, from the conduction edge, in eV", "methods_and_checks": ["Plane-wave PAW DFT in our DFT code, in periodic amorphous cells of about 72 metal atoms that a learned potential quenched and r²SCAN relaxed. r²SCAN found the structures, and the hybrids are single points there. DD-PBE0 has 1/ε∞ of exact exchange, and HISS is a double range-separated hybrid. Each site is an O that was chosen at random, apart from its cell's others. \"HSE06, relaxed\" is no single point, but has each structure converged again in HSE06. At each charge DFT relaxed starting structures about the site. Where a first round of those gave a form of the wanted sort, with an even number of electrons, a learned potential proposed more. The lowest form of that sort was taken, which needn't be the lowest in the cell. Where hops were searched, it then settled, step by step, into any lower minimum that it reaches with its charge kept, either over less than 0.2 eV or, if that minimum is no hop away, by a way no higher than its lowest hop. The film wasn't annealed about it. At +1 it's the ion Cl⁻ at the chosen O's site, or within 2.5 Å of it. At −1, r²SCAN searched for a form that traps two further electrons on metals, of which one lies within 4.2 Å of that site or of the ion. Where there is none, or the level (+1/−1) lies over the conduction edge, it's a shallow donor as far as this search shows, and any such trap is at most metastable. Its starts had the ion at or beside its site, so that form and level are for an ion that has had no time to diffuse away. Parting into a neutral vacancy and a distant ion is often lower, and is estimated apart, where both were calculated. That adds the vacancy's formation energy to that of the added ion that is its cell's lowest in r²SCAN, with no interaction or barrier. Charge 0 wasn't searched, since all three traps of one electron that we tested gave it to the band in a larger cell. A formation energy has the Fermi level at the same method's conduction edge, counts Cl from ½Cl₂ and O from ½O₂ at rest, and has Kumagai and Oba's correction for a charge's images. A level (q/q′) is the Fermi level at which those charges' lowest forms tie. Unless they say otherwise, levels are counted from the same method's conduction edge in the perfect cell, with its atoms at rest, so a positive one is in the band. The valence edge is that cell's highest filled level, and a level under it means that the holes would rather be in the band. Two charges' forms may lie at different places, and what is calculated from both then includes the energy of that move. A site that has no such form, as one that traps nothing, has no value. Two sites that lead to one form count once. The methods share their sites, so they can agree on a difference that is only the sites' scatter. At 30 sites of ten such defects in three compositions, r²SCAN's search was repeated with up to twice the starts and other random shakes. Of their 55 forms, 51 kept their energy within 0.05 eV. The other four differed by 0.3 to 0.5 eV (20 to 35% of r²SCAN's mean gap), two each way, so a search can miss a lower form. The two that fell were among the five traps beside F or Cl, so the level (+1/−1) may well be too high, there by 0.15 eV. In cells four times as large, relaxed again in r²SCAN at the lower cutoff and with no new search, 55 formation energies moved by 0.13 eV, and 39 levels by 0.12 (root mean squares; both about 9% of that gap). Those of charged added O, of two holes and of two trapped electrons moved by up to 0.5. At the same structures, 16 r²SCAN levels differed in VASP by 0.04 eV, and 47 formation energies by 0.08 (root mean squares; 3 and 6% of that gap). At 15 sites this defect's formation energy at +1 was higher there, by 0.13 eV (9%) on average, for a reason that we haven't traced. From each method's conduction edge, 27 two-electron levels of added O, and of N, F or Cl in an O's place, lay on average 0.60 eV higher in r²SCAN than in the RPA with G₀W₀'s edge, and 0.42 higher in HSE06 (20 and 14% of G₀W₀'s gap). DD-PBE0's and HISS's differed from the RPA's by 2 and 4% of it (root mean squares). No energy or level of this defect in an amorphous film was compared with a measurement, so those and their trends with composition are unchecked. In crystals, the enthalpies of making ZnCl₂, GaCl₃ and InCl₃ from their metals' oxides and Cl₂, with O₂ given off, were compared with measured ones, at 298 K and with r²SCAN's harmonic modes. HSE06's were 0.06 eV off for each Cl (a root mean square; 25% of these small enthalpies), within our bar of 0.2 eV, r²SCAN's 28%, DD-PBE0's 24% and HISS's 9%. HSE06's changes between metals were off by 12% of the measured changes, within our bar of 50%. None has dispersion, which would lower these open crystals, so errors may cancel there. HSE06's gap of amorphous InGaZnO₄ is 21% under measured ones, and DD-PBE0's and HISS's are 8 to 9% over."], "members": [{"member": "In:Ga:Zn = 1:0:1, cooled at 10 K/ps", "note": "Over 4 of 7 sites, with a standard error of about 0.10. Those that have it needn't be typical. At 1 of the 4 the vacancy is shallow in r²SCAN. Hops were searched at 7 sites, which lets a form settle lower.", "r²SCAN": 0.87, "HSE06": 0.76, "DD-PBE0": 0.46, "HISS": 0.61, "HSE06, relaxed": 0.71}, {"member": "In:Ga:Zn = 5:1:6, cooled at 10 K/ps", "note": "Over 6 of 7 sites, with a standard error of about 0.13. At 2 of the 6 the vacancy is shallow in r²SCAN. Hops were searched at 7 sites, which lets a form settle lower.", "r²SCAN": 0.86, "HSE06": 0.67, "DD-PBE0": 0.35, "HISS": 0.39, "HSE06, relaxed": 0.63}, {"member": "In:Ga:Zn = 1:1:2, cooled at 30 K/ps", "note": "Over 5 of 8 sites, with a standard error of about 0.12. Those that have it needn't be typical. Hops were searched at 8 sites, which lets a form settle lower.", "r²SCAN": 0.59, "HSE06": 0.37, "DD-PBE0": -0.04, "HISS": 0.07, "HSE06, relaxed": 0.34}, {"member": "In:Ga:Zn = 0:1:1, cooled at 10 K/ps", "note": "Over 8 of 8 sites, with a standard error of about 0.14. Hops were searched at 8 sites, which lets a form settle lower.", "r²SCAN": 0.33, "HSE06": 0.07, "DD-PBE0": -0.44, "HISS": -0.24, "HSE06, relaxed": 0.05}], "agreement": {"margin": 0.19, "all methods": {"on_each_member's_sign": {"agree": 2, "disagree": 1, "too_close_to_tell": 1}, "on_each_pair's_order": {"agree": 5, "disagree": 0, "too_close_to_tell": 1}}, "HSE06 against r²SCAN": {"on_each_member's_sign": {"agree": 3, "disagree": 0, "too_close_to_tell": 1}, "on_each_pair's_order": {"agree": 5, "disagree": 0, "too_close_to_tell": 1}, "mean_difference": -0.195, "mean_absolute_difference_as_percent_of_the_mean_size": 29.4, "mean_absolute_difference_in_changes_between_members_as_percent_of_their_mean_size": 25.4}, "DD-PBE0 against r²SCAN": {"on_each_member's_sign": {"agree": 2, "disagree": 1, "too_close_to_tell": 1}, "on_each_pair's_order": {"agree": 5, "disagree": 0, "too_close_to_tell": 1}, "mean_difference": -0.58, "mean_absolute_difference_as_percent_of_the_mean_size": 87.5, "mean_absolute_difference_in_changes_between_members_as_percent_of_their_mean_size": 63.5}, "HISS against r²SCAN": {"on_each_member's_sign": {"agree": 2, "disagree": 1, "too_close_to_tell": 1}, "on_each_pair's_order": {"agree": 5, "disagree": 0, "too_close_to_tell": 1}, "mean_difference": -0.455, "mean_absolute_difference_as_percent_of_the_mean_size": 68.7, "mean_absolute_difference_in_changes_between_members_as_percent_of_their_mean_size": 51.9}, "HSE06, relaxed against r²SCAN": {"on_each_member's_sign": {"agree": 3, "disagree": 0, "too_close_to_tell": 1}, "on_each_pair's_order": {"agree": 5, "disagree": 0, "too_close_to_tell": 1}, "mean_difference": -0.23, "mean_absolute_difference_as_percent_of_the_mean_size": 34.7, "mean_absolute_difference_in_changes_between_members_as_percent_of_their_mean_size": 20.1}}}, {"quantity": "the mean over sites of the energy of filling the same site's vacancy from ½Cl₂, from charge 0 to +1, with electrons at the conduction edge, in eV", "methods_and_checks": ["Plane-wave PAW DFT in our DFT code, in periodic amorphous cells of about 72 metal atoms that a learned potential quenched and r²SCAN relaxed. r²SCAN found the structures, and the hybrids are single points there. DD-PBE0 has 1/ε∞ of exact exchange, and HISS is a double range-separated hybrid. Each site is an O that was chosen at random, apart from its cell's others. \"HSE06, relaxed\" is no single point, but has each structure converged again in HSE06. At each charge DFT relaxed starting structures about the site. Where a first round of those gave a form of the wanted sort, with an even number of electrons, a learned potential proposed more. The lowest form of that sort was taken, which needn't be the lowest in the cell. Where hops were searched, it then settled, step by step, into any lower minimum that it reaches with its charge kept, either over less than 0.2 eV or, if that minimum is no hop away, by a way no higher than its lowest hop. The film wasn't annealed about it. At +1 it's the ion Cl⁻ at the chosen O's site, or within 2.5 Å of it. At −1, r²SCAN searched for a form that traps two further electrons on metals, of which one lies within 4.2 Å of that site or of the ion. Where there is none, or the level (+1/−1) lies over the conduction edge, it's a shallow donor as far as this search shows, and any such trap is at most metastable. Its starts had the ion at or beside its site, so that form and level are for an ion that has had no time to diffuse away. Parting into a neutral vacancy and a distant ion is often lower, and is estimated apart, where both were calculated. That adds the vacancy's formation energy to that of the added ion that is its cell's lowest in r²SCAN, with no interaction or barrier. Charge 0 wasn't searched, since all three traps of one electron that we tested gave it to the band in a larger cell. A formation energy has the Fermi level at the same method's conduction edge, counts Cl from ½Cl₂ and O from ½O₂ at rest, and has Kumagai and Oba's correction for a charge's images. A level (q/q′) is the Fermi level at which those charges' lowest forms tie. Unless they say otherwise, levels are counted from the same method's conduction edge in the perfect cell, with its atoms at rest, so a positive one is in the band. The valence edge is that cell's highest filled level, and a level under it means that the holes would rather be in the band. Two charges' forms may lie at different places, and what is calculated from both then includes the energy of that move. A site that has no such form, as one that traps nothing, has no value. Two sites that lead to one form count once. The methods share their sites, so they can agree on a difference that is only the sites' scatter. At 30 sites of ten such defects in three compositions, r²SCAN's search was repeated with up to twice the starts and other random shakes. Of their 55 forms, 51 kept their energy within 0.05 eV. The other four differed by 0.3 to 0.5 eV (20 to 35% of r²SCAN's mean gap), two each way, so a search can miss a lower form. The two that fell were among the five traps beside F or Cl, so the level (+1/−1) may well be too high, there by 0.15 eV. In cells four times as large, relaxed again in r²SCAN at the lower cutoff and with no new search, 55 formation energies moved by 0.13 eV, and 39 levels by 0.12 (root mean squares; both about 9% of that gap). Those of charged added O, of two holes and of two trapped electrons moved by up to 0.5. At the same structures, 16 r²SCAN levels differed in VASP by 0.04 eV, and 47 formation energies by 0.08 (root mean squares; 3 and 6% of that gap). At 15 sites this defect's formation energy at +1 was higher there, by 0.13 eV (9%) on average, for a reason that we haven't traced. From each method's conduction edge, 27 two-electron levels of added O, and of N, F or Cl in an O's place, lay on average 0.60 eV higher in r²SCAN than in the RPA with G₀W₀'s edge, and 0.42 higher in HSE06 (20 and 14% of G₀W₀'s gap). DD-PBE0's and HISS's differed from the RPA's by 2 and 4% of it (root mean squares). No energy or level of this defect in an amorphous film was compared with a measurement, so those and their trends with composition are unchecked. In crystals, the enthalpies of making ZnCl₂, GaCl₃ and InCl₃ from their metals' oxides and Cl₂, with O₂ given off, were compared with measured ones, at 298 K and with r²SCAN's harmonic modes. HSE06's were 0.06 eV off for each Cl (a root mean square; 25% of these small enthalpies), within our bar of 0.2 eV, r²SCAN's 28%, DD-PBE0's 24% and HISS's 9%. HSE06's changes between metals were off by 12% of the measured changes, within our bar of 50%. None has dispersion, which would lower these open crystals, so errors may cancel there. HSE06's gap of amorphous InGaZnO₄ is 21% under measured ones, and DD-PBE0's and HISS's are 8 to 9% over."], "members": [{"member": "In:Ga:Zn = 1:0:1, cooled at 10 K/ps", "note": "Over 4 of 7 sites, with a standard error of about 0.23. Those that have it needn't be typical. Hops were searched at 7 sites, which lets a form settle lower.", "r²SCAN": -2.47, "HSE06": -2.05, "DD-PBE0": -1.78, "HISS": -2.26, "HSE06, relaxed": -2.0}, {"member": "In:Ga:Zn = 5:1:6, cooled at 10 K/ps", "note": "Over 6 of 7 sites, with a standard error of about 0.17. Hops were searched at 7 sites, which lets a form settle lower.", "r²SCAN": -2.34, "HSE06": -1.85, "DD-PBE0": -1.56, "HISS": -1.86, "HSE06, relaxed": -1.8}, {"member": "In:Ga:Zn = 1:1:2, cooled at 30 K/ps", "note": "Over 5 of 8 sites, with a standard error of about 0.14. Those that have it needn't be typical. Hops were searched at 8 sites, which lets a form settle lower.", "r²SCAN": -2.33, "HSE06": -1.77, "DD-PBE0": -1.43, "HISS": -1.73, "HSE06, relaxed": -1.73}, {"member": "In:Ga:Zn = 0:1:1, cooled at 10 K/ps", "note": "Over 8 of 8 sites, with a standard error of about 0.16. Hops were searched at 8 sites, which lets a form settle lower.", "r²SCAN": -2.08, "HSE06": -1.49, "DD-PBE0": -1.09, "HISS": -1.41, "HSE06, relaxed": -1.47}], "agreement": {"margin": 0.32, "all methods": {"on_each_member's_sign": {"agree": 4, "disagree": 0}, "on_each_pair's_order": {"agree": 1, "disagree": 0, "too_close_to_tell": 5}}, "HSE06 against r²SCAN": {"on_each_member's_sign": {"agree": 4, "disagree": 0}, "on_each_pair's_order": {"agree": 1, "disagree": 0, "too_close_to_tell": 5}, "mean_difference": 0.515, "mean_absolute_difference_as_percent_of_the_mean_size": 22.3, "mean_absolute_difference_in_changes_between_members_as_percent_of_their_mean_size": null}, "DD-PBE0 against r²SCAN": {"on_each_member's_sign": {"agree": 4, "disagree": 0}, "on_each_pair's_order": {"agree": 1, "disagree": 0, "too_close_to_tell": 5}, "mean_difference": 0.84, "mean_absolute_difference_as_percent_of_the_mean_size": 36.4, "mean_absolute_difference_in_changes_between_members_as_percent_of_their_mean_size": null}, "HISS against r²SCAN": {"on_each_member's_sign": {"agree": 4, "disagree": 0}, "on_each_pair's_order": {"agree": 1, "disagree": 0, "too_close_to_tell": 5}, "mean_difference": 0.49, "mean_absolute_difference_as_percent_of_the_mean_size": 21.3, "mean_absolute_difference_in_changes_between_members_as_percent_of_their_mean_size": null}, "HSE06, relaxed against r²SCAN": {"on_each_member's_sign": {"agree": 4, "disagree": 0}, "on_each_pair's_order": {"agree": 1, "disagree": 0, "too_close_to_tell": 5}, "mean_difference": 0.555, "mean_absolute_difference_as_percent_of_the_mean_size": 24.1, "mean_absolute_difference_in_changes_between_members_as_percent_of_their_mean_size": null}}}, {"quantity": "the mean over sites of the energy of filling the same site's vacancy from ½Cl₂, from charge +2 to +1, with electrons at the conduction edge, in eV", "methods_and_checks": ["Plane-wave PAW DFT in our DFT code, in periodic amorphous cells of about 72 metal atoms that a learned potential quenched and r²SCAN relaxed. r²SCAN found the structures, and the hybrids are single points there. DD-PBE0 has 1/ε∞ of exact exchange, and HISS is a double range-separated hybrid. Each site is an O that was chosen at random, apart from its cell's others. \"HSE06, relaxed\" is no single point, but has each structure converged again in HSE06. At each charge DFT relaxed starting structures about the site. Where a first round of those gave a form of the wanted sort, with an even number of electrons, a learned potential proposed more. The lowest form of that sort was taken, which needn't be the lowest in the cell. Where hops were searched, it then settled, step by step, into any lower minimum that it reaches with its charge kept, either over less than 0.2 eV or, if that minimum is no hop away, by a way no higher than its lowest hop. The film wasn't annealed about it. At +1 it's the ion Cl⁻ at the chosen O's site, or within 2.5 Å of it. At −1, r²SCAN searched for a form that traps two further electrons on metals, of which one lies within 4.2 Å of that site or of the ion. Where there is none, or the level (+1/−1) lies over the conduction edge, it's a shallow donor as far as this search shows, and any such trap is at most metastable. Its starts had the ion at or beside its site, so that form and level are for an ion that has had no time to diffuse away. Parting into a neutral vacancy and a distant ion is often lower, and is estimated apart, where both were calculated. That adds the vacancy's formation energy to that of the added ion that is its cell's lowest in r²SCAN, with no interaction or barrier. Charge 0 wasn't searched, since all three traps of one electron that we tested gave it to the band in a larger cell. A formation energy has the Fermi level at the same method's conduction edge, counts Cl from ½Cl₂ and O from ½O₂ at rest, and has Kumagai and Oba's correction for a charge's images. A level (q/q′) is the Fermi level at which those charges' lowest forms tie. Unless they say otherwise, levels are counted from the same method's conduction edge in the perfect cell, with its atoms at rest, so a positive one is in the band. The valence edge is that cell's highest filled level, and a level under it means that the holes would rather be in the band. Two charges' forms may lie at different places, and what is calculated from both then includes the energy of that move. A site that has no such form, as one that traps nothing, has no value. Two sites that lead to one form count once. The methods share their sites, so they can agree on a difference that is only the sites' scatter. At 30 sites of ten such defects in three compositions, r²SCAN's search was repeated with up to twice the starts and other random shakes. Of their 55 forms, 51 kept their energy within 0.05 eV. The other four differed by 0.3 to 0.5 eV (20 to 35% of r²SCAN's mean gap), two each way, so a search can miss a lower form. The two that fell were among the five traps beside F or Cl, so the level (+1/−1) may well be too high, there by 0.15 eV. In cells four times as large, relaxed again in r²SCAN at the lower cutoff and with no new search, 55 formation energies moved by 0.13 eV, and 39 levels by 0.12 (root mean squares; both about 9% of that gap). Those of charged added O, of two holes and of two trapped electrons moved by up to 0.5. At the same structures, 16 r²SCAN levels differed in VASP by 0.04 eV, and 47 formation energies by 0.08 (root mean squares; 3 and 6% of that gap). At 15 sites this defect's formation energy at +1 was higher there, by 0.13 eV (9%) on average, for a reason that we haven't traced. From each method's conduction edge, 27 two-electron levels of added O, and of N, F or Cl in an O's place, lay on average 0.60 eV higher in r²SCAN than in the RPA with G₀W₀'s edge, and 0.42 higher in HSE06 (20 and 14% of G₀W₀'s gap). DD-PBE0's and HISS's differed from the RPA's by 2 and 4% of it (root mean squares). No energy or level of this defect in an amorphous film was compared with a measurement, so those and their trends with composition are unchecked. In crystals, the enthalpies of making ZnCl₂, GaCl₃ and InCl₃ from their metals' oxides and Cl₂, with O₂ given off, were compared with measured ones, at 298 K and with r²SCAN's harmonic modes. HSE06's were 0.06 eV off for each Cl (a root mean square; 25% of these small enthalpies), within our bar of 0.2 eV, r²SCAN's 28%, DD-PBE0's 24% and HISS's 9%. HSE06's changes between metals were off by 12% of the measured changes, within our bar of 50%. None has dispersion, which would lower these open crystals, so errors may cancel there. HSE06's gap of amorphous InGaZnO₄ is 21% under measured ones, and DD-PBE0's and HISS's are 8 to 9% over."], "members": [{"member": "In:Ga:Zn = 1:0:1, cooled at 10 K/ps", "note": "Over 5 of 7 sites, with a standard error of about 0.26. Those that have it needn't be typical. Hops were searched at 7 sites, which lets a form settle lower.", "r²SCAN": -1.72, "HSE06": -1.66, "DD-PBE0": -1.97, "HISS": -2.43, "HSE06, relaxed": -1.69}, {"member": "In:Ga:Zn = 5:1:6, cooled at 10 K/ps", "note": "Over 6 of 7 sites, with a standard error of about 0.14. Hops were searched at 7 sites, which lets a form settle lower.", "r²SCAN": -1.7, "HSE06": -1.62, "DD-PBE0": -1.98, "HISS": -2.29, "HSE06, relaxed": -1.65}, {"member": "In:Ga:Zn = 1:1:2, cooled at 30 K/ps", "note": "Over 6 of 8 sites, with a standard error of about 0.28. Those that have it needn't be typical. Hops were searched at 8 sites, which lets a form settle lower.", "r²SCAN": -2.6, "HSE06": -2.56, "DD-PBE0": -3.05, "HISS": -3.21, "HSE06, relaxed": -2.58}, {"member": "In:Ga:Zn = 0:1:1, cooled at 10 K/ps", "note": "Over 8 of 8 sites, with a standard error of about 0.19. Hops were searched at 8 sites, which lets a form settle lower.", "r²SCAN": -2.83, "HSE06": -2.78, "DD-PBE0": -3.38, "HISS": -3.32, "HSE06, relaxed": -2.79}], "agreement": {"margin": 0.39, "all methods": {"on_each_member's_sign": {"agree": 4, "disagree": 0}, "on_each_pair's_order": {"agree": 4, "disagree": 0, "too_close_to_tell": 2}}, "HSE06 against r²SCAN": {"on_each_member's_sign": {"agree": 4, "disagree": 0}, "on_each_pair's_order": {"agree": 4, "disagree": 0, "too_close_to_tell": 2}, "mean_difference": 0.0575, "mean_absolute_difference_as_percent_of_the_mean_size": 2.6, "mean_absolute_difference_in_changes_between_members_as_percent_of_their_mean_size": 3.0}, "DD-PBE0 against r²SCAN": {"on_each_member's_sign": {"agree": 4, "disagree": 0}, "on_each_pair's_order": {"agree": 4, "disagree": 0, "too_close_to_tell": 2}, "mean_difference": -0.382, "mean_absolute_difference_as_percent_of_the_mean_size": 17.3, "mean_absolute_difference_in_changes_between_members_as_percent_of_their_mean_size": 25.1}, "HISS against r²SCAN": {"on_each_member's_sign": {"agree": 4, "disagree": 0}, "on_each_pair's_order": {"agree": 4, "disagree": 0, "too_close_to_tell": 2}, "mean_difference": -0.6, "mean_absolute_difference_as_percent_of_the_mean_size": 27.1, "mean_absolute_difference_in_changes_between_members_as_percent_of_their_mean_size": 15.9}, "HSE06, relaxed against r²SCAN": {"on_each_member's_sign": {"agree": 4, "disagree": 0}, "on_each_pair's_order": {"agree": 4, "disagree": 0, "too_close_to_tell": 2}, "mean_difference": 0.035, "mean_absolute_difference_as_percent_of_the_mean_size": 1.6, "mean_absolute_difference_in_changes_between_members_as_percent_of_their_mean_size": 2.3}}}]}